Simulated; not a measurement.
{"formula": "Zr5Si2Bi", "space_group": "I4/mcm", "property": "optical response and colour of a metal", "method": {"name": "r²SCAN", "program": "dft", "known_error": "In our tests on 21 metals, its reflectance near 633 nm missed the measured one by 4 percentage points in the median, but by 19 to 28 in copper, TiN and AuAl₂, and in an earlier test by 38 in VN."}, "notes": ["The spectrum is that of independent particles, without local fields or spin–orbit coupling. The free electrons' damping isn't calculated, but taken as 0.1 eV. The transitions between bands are smeared by 0.1 eV, and their lifetimes, which would smooth peaks and dips, are left out.", "A reflectance is a flat surface's at normal incidence, and the colour is that of its mirror reflection in daylight. They and ε are means over polarisations. The film is free-standing and has that mean ε, and the sunlight is AM1.5G. The sphere is far smaller than the wavelength, and a value for a range is a mean over photon energy.", "The lowest plasmon is taken as the first energy at which ε₁ rises through zero with an ε₂ under 2, or under 5 if that zero is sharp. The strongest peak of energy loss can lie far higher. Over 8 eV ε₁ often grazes zero, so the plasmon can be many eV wide, and another zero could have counted. Its energy hasn't been tested against measurement."], "structure": {"cell": {"a": 7.107, "c": 13.085}, "sites": [["Zr", "4c", 0, 0, 0], ["Zr", "16l", 0.1653, 0.6653, 0.1377], ["Si", "8h", 0.3714, 0.8714, 0], ["Bi", "4a", 0, 0, 0.25]], "relaxed_in": "r²SCAN", "starting_structure": "a calculated one from the Alexandria database"}, "values": {"unscreened_plasma_energy_of_free_electrons_eV": 2.41, "least_unscreened_plasma_energy_over_polarisations_eV": 2.3, "polarisation_of_plasmon_and_onset": "along c", "lowest_plasmon_eV": 17.08, "interband_onset_eV": null, "reflectance_percent": {"450 nm": 43, "550 nm": 46, "633 nm": 46, "650 nm": 46}, "permittivity_at_633_nm": {"ε1": 4.8, "ε2": 16}, "interband_ε2": {"0.5 eV": 65, "0.75 eV": 43, "1 eV": 25, "1.25 eV": 19, "1.5 eV": 20, "2 eV": 16, "3 eV": 12, "5 eV": 11}, "colour_CIELAB": {"L*": 73, "a*": -1, "b*": 3, "C*": 3}, "sunlight_absorbed_by_an_opaque_piece_percent": 49, "daylight_through_a_10_nm_film_percent": 29, "width_of_hyperbolic_range_eV": 0.0, "absorption_of_a_small_sphere_in_water_um2_per_um3": {"400 to 700 nm": 15, "700 to 1350 nm": 6.5}, "mean_interband_ε2_from_800_to_2500_nm": 32}, "ground_state": {"method": "r²SCAN", "program": "dft", "energy_above_hull_meV_per_atom": 0, "magnetic_order": "none"}, "notes_on_the_results": {"notes": ["The free electrons' plasma energy is 2.41 eV (2.3 across c and 2.6 along c). The plasmon is given for light polarised along c, where the crystal conducts best. That polarisation's ε₁ first rises through zero at 1.07 eV, but with an ε₂ of 19 that is too damped to count as a plasmon. The lowest zero that is sharp, or has little loss, is the plasmon at 17.08 eV.", "For light polarised along c, the ε₂ of the transitions between bands is already over 1 at 0.3 eV, the lowest energy that is looked at, so no onset is given. A clear window, in which it stays under 1 just above the plasmon, is looked for only where the plasmon lies under 5 eV.", "At 633 nm, depending on the polarisation, it reflects 47% across c and 42% along c, a contrast of 5 points.", "The absorption of a small sphere of it in water has no strong, clear peak between 0.5 and 5 eV, but rises to 40 μm² per μm³ by 5 eV. The sphere's plasmon needs ε₁ near −3.5 and a small ε₂.", "From 5.27 eV to 5.44 eV, ε₁ is negative for one polarisation and positive for another, and that is the widest of several such stretches. But to count as hyperbolic it has to be larger in size than ε₂ in both, and no such range is 0.05 eV wide. Within that stretch it comes nearest at 5.36 eV, where ε is 0.54 + 10i across c and −0.37 + 11i along c."]}, "run_times": {"this_property": ["r²SCAN single point with independent-particle optics (16 atoms, 200 k-points, 100-point k-mesh for the optics, 229 bands, k·p interpolation between the k-points): 2.4 min on 4 vCPUs (AMD EPYC)."]}}